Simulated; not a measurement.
{"formula": "CaAgAuSn", "space_group": "F-43m", "property": "orbital make-up of the electronic states", "method": {"name": "r²SCAN, with Löwdin's projections of the states", "program": "our DFT code", "known_error": "In our tests on 61 crystals, our DFT code and VASP agreed within 0.05 eV on a centre and 1 point on a share nine times in ten, but another choice of orbitals often changes a share by 10 to 60% of itself, and typically moves a centre by 0.1 eV, or by 0.3 for an early metal's d and 0.7 for a metal's p."}, "notes": ["Our DFT code projects the states on free atoms' orbitals, made orthogonal by Löwdin's method, and our own script averages over energy, so counts and shares are approximate.", "A shell's centre is the mean energy of the middle 80% of its filled states, over all its element's atoms, and its marks are the means around their 10% and 90% points. Its count includes its share of the bonds, so a formally empty shell has one too.", "Energies are from the Fermi level, and states are counted down to −12 eV, or −17 for Sn 5s and Sn 5p. A shell may have gaps between its marks, so its centre is a mean and needn't be a level. Weight in a distant band can pull a mark far out, and the centre too.", "Densities of states are of both spins, and are converged to about 5%, except beside narrow peaks and in dips. Those at the Fermi level are averaged over about 0.1 eV, so beside a steep edge they take in its tail.", "The rest of the states lies in shells that aren't named, such as most elements' outer s, or in no orbital, as between the atoms. Most metals' empty p shells aren't projected on, so their neighbours' counts and shares take in part of that weight.", "The empty d shell of Ca is projected on for the shares, and not for the counts.", "The d shell of Ca is wide enough to take in part of the neighbours' states, so its weight at the Fermi level can be too high.", "These states are calculated without spin–orbit coupling, which would split Au 5d and Sn 5p."], "values": {"filled_shells": {"Ag 4d": {"electrons_per_atom": 9.9, "centre_eV": -5.19, "lower_mark_eV": -5.8, "upper_mark_eV": -4.3}, "Au 5d": {"electrons_per_atom": 9.8, "centre_eV": -4.7, "lower_mark_eV": -5.5, "upper_mark_eV": -3.7}, "Sn 5s": {"electrons_per_atom": 1.7, "centre_eV": -7.44, "lower_mark_eV": -9.0, "upper_mark_eV": -2.2}, "Sn 5p": {"electrons_per_atom": 3.5, "centre_eV": -2.86, "lower_mark_eV": -5.9, "upper_mark_eV": -0.5}}, "states_at_the_fermi_level_per_eV_per_atom": 0.26, "mean_states_per_eV_per_atom_in_ranges_from_the_fermi_level": {"−1.5 to 0 eV": 0.35, "−0.3 to 0 eV": 0.29, "0 to 0.3 eV": 0.24, "0 to 1.5 eV": 0.32}, "shares_at_the_fermi_level_percent": {"Sn 5p": 36, "Ca 3d": 28, "Au 5d": 6, "Sn 5s": 3, "Ag 4d": 3, "the rest": 23}, "states_at_the_fermi_level_per_eV_per_atom_of_its_element": {"Ca 3d": 0.3, "Ag 4d": 0.031, "Au 5d": 0.065, "Sn 5s": 0.036, "Sn 5p": 0.38}}, "structure": {"cell": {"a": 7.001}, "sites": [["Ca", "4a", 0, 0, 0], ["Ag", "4c", 0.25, 0.25, 0.25], ["Au", "4d", 0.75, 0.75, 0.75], ["Sn", "4b", 0.5, 0.5, 0.5]], "relaxed_in": "r²SCAN", "starting_structure": "a calculated one from the Open Quantum Materials Database"}, "ground_state": {"method": "r²SCAN", "program": "our DFT code", "energy_above_hull_meV_per_atom": 137, "magnetic_order": "none"}, "notes_on_the_results": {"notes": ["Within 1.5 eV of the Fermi level the density of states, per eV and atom and averaged over about 0.1 eV, is highest (0.44) at +1.05 eV. Within 1.5 eV of the Fermi level it is lowest (0.24) at +0.25 eV."]}, "run_times": {"this_property": ["Our DFT code, r²SCAN single point with density of states, 2 runs (4 atoms, 9×9×9 k-mesh, 16×16×16 k-mesh for the density of states): 21 to 25 s each on 4 vCPUs (Intel Xeon).", "Of these, the runs added for the analysis of the shells (methods run: r²SCAN) used 1.7 vCPU-minutes.", "Of these, the runs added for the analysis of the Fermi level (methods run: r²SCAN) used 84 vCPU-seconds.", "A calculation may also rest on runs that weren't added for it."]}}